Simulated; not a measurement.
{"formula": "YbSe", "space_group": "Fm-3m", "property": "relaxed structure and ground state", "method": {"name": "B3LYP", "program": "our DFT code", "in_general": "The crystal is relaxed with density functional theory in our DFT code, a plane-wave PAW code, using B3LYP, a hybrid functional that was fitted to molecules, with a fifth of exact exchange, with spin. DFT starts from a learned potential's guess (PET-MAD or PET-OMat) where that lies near the starting structure, and from the starting structure too where the guess goes far. A few collinear magnetic orders are tried wherever a moment survives, and the relaxation keeps the starting symmetry unless such an order lowers it. All this is at 0 K, for perfectly ordered crystals, without zero-point energy, spin–orbit coupling, a Hubbard U or long-range dispersion forces. Here r²SCAN relaxes each crystal first and searches its magnetic orders. B3LYP then relaxes it again on a coarser k-mesh, and its energy is corrected to the usual mesh by the change that r²SCAN shows between the two. In HSE06, where we tested it, that leaves an error of about 2 meV per atom in an insulator, and up to 20 in a metal. Where both functionals give a crystal no moments and a gap of over 0.15 eV, and r²SCAN shows that the coarser mesh displaces its structure, that is corrected in the same way.", "caveats": ["With divalent ytterbium a hybrid's gap can depend on the code. In HSE06, on the same structures of YbS, YbSe and YbTe, VASP's gap was narrower than that of our DFT code by 12 to 17%, which is about 0.1 eV. In those DFT code is probably nearer to HSE06's own result, since its all-electron and PAW gaps differed by 1% in YbSe, though no independent code has confirmed that. YbB₆ went the other way, with a small gap in VASP and none in our DFT code."]}, "notes": ["Yb's 4f electrons are in the valence. Functionals often place such levels poorly, and we haven't tested B3LYP on them."], "values": {"volume_Å3_per_atom": 27.62, "density_g_per_cm3": 7.58, "formation_energy_eV_per_atom": -2.193, "band_gap_eV": 1.84, "least_direct_gap_eV": 2.05, "magnetic_order": "none"}, "structure": {"cell": {"a": 6.046}, "sites": [["Yb", "4a", 0, 0, 0], ["Se", "4b", 0.5, 0.5, 0.5]], "relaxed_in": "B3LYP", "starting_structure": "a measured one from the Crystallography Open Database", "before_relaxation": {"space_group": "Fm-3m", "cell": {"a": 5.867}, "sites": [["Yb", "4a", 0, 0, 0], ["Se", "4b", 0.5, 0.5, 0.5]]}}, "measured": ["Measured at an unlisted temperature: a = 5.867 Å (Wyckoff, Crystal Structures, volume 1, 1963; COD 9008774). The relaxed volume is 9.4% larger."], "notes_on_the_results": {"notes": ["Relaxed YbSe: space group Fm-3m, 2 atoms in the primitive cell, 27.62 Å³ per atom, 7.58 g/cm³", "Neighbours: Yb has 6 Se at 3.02 Å [YbSe₆ octahedron]. Se has 6 Yb at 3.02 Å.", "Formation energy: −2.193 eV per atom, from fcc Yb (space group Fm-3m) and trigonal Se (space group P3_121).", "Magnetism: no moments. No lower state with moments came from a search in r²SCAN.", "B3LYP began from r²SCAN's result, and ran on a coarser k-mesh. r²SCAN makes this crystal a metal, unlike B3LYP, so it can't correct the energy for that mesh, which may leave it off by up to about 20 meV per atom.", "r²SCAN had relaxed the crystal to 24.69 Å³ per atom.", "Band gap (B3LYP): 1.84 eV, indirect, from Γ to X. The least direct gap is 2.05 eV, at X. On this structure r²SCAN has no gap."]}, "run_times": {"this_calculation": ["Our DFT code, r²SCAN single point, 6 runs (2 atoms): from 3 s (10×10×10 k-mesh, light settings) to 8 s (16×16×16 k-mesh) on 4 vCPUs (Intel Xeon), summing to 32 s.", "Our DFT code, r²SCAN relaxation, 2 runs (2 atoms): 15 s (12×12×12 k-mesh, 5 steps) and 21 s (16×16×16 k-mesh, 4 steps) on 4 vCPUs (Intel Xeon).", "Our DFT code, B3LYP relaxation (2 atoms, 1,024 k-points, 5 steps): 2.6 min on 16 vCPUs (Intel Xeon).", "Our DFT code, r²SCAN single point with band energies (2 atoms, 9×9×9 k-mesh, bands at 132 k-points): 4 s on 4 vCPUs (Intel Xeon).", "Our DFT code, B3LYP single point (2 atoms, 7×7×7 k-mesh): 9 s on 16 vCPUs (Intel Xeon).", "Our DFT code, B3LYP single point with band energies (2 atoms, 7×7×7 k-mesh, bands at 3 k-points): 15 s on 16 vCPUs (Intel Xeon).", "Together these used 52 vCPU-minutes."]}}